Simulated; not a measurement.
{"formula": "Ta6MoMn5", "space_group": "Cmmm", "property": "optical response and colour of a metal", "method": {"name": "r²SCAN", "program": "dft", "known_error": "In our tests on 21 metals, its reflectance near 633 nm missed the measured one by 4 percentage points in the median, but by 19 to 28 in copper, TiN and AuAl₂, and in an earlier test by 38 in VN."}, "notes": ["The spectrum is that of independent particles, without local fields or spin–orbit coupling. The free electrons' damping isn't calculated, but taken as 0.1 eV. The transitions between bands are smeared by 0.1 eV, and their lifetimes, which would smooth peaks and dips, are left out.", "A reflectance is a flat surface's at normal incidence, and the colour is that of its mirror reflection in daylight. They and ε are means over polarisations. The film is free-standing and has that mean ε, and the sunlight is AM1.5G. The sphere is far smaller than the wavelength, and a value for a range is a mean over photon energy.", "The lowest plasmon is taken as the first energy at which ε₁ rises through zero with an ε₂ under 2, or under 5 if that zero is sharp. The strongest peak of energy loss can lie far higher. Over 8 eV ε₁ often grazes zero, so the plasmon can be many eV wide, and another zero could have counted. Its energy hasn't been tested against measurement."], "structure": {"cell": {"a": 4.349, "b": 13.057, "c": 6.154}, "sites": [["Ta", "4k", 0, 0, 0.2549], ["Ta", "8n", 0, 0.3311, 0.2516], ["Mo", "2b", 0.5, 0, 0], ["Mn", "2c", 0.5, 0, 0.5], ["Mn", "4i", 0, 0.1689, 0], ["Mn", "4j", 0, 0.1673, 0.5]], "relaxed_in": "r²SCAN", "starting_structure": "a calculated one from the Alexandria database"}, "values": {"unscreened_plasma_energy_of_free_electrons_eV": 4.57, "least_unscreened_plasma_energy_over_polarisations_eV": 4.28, "polarisation_of_plasmon_and_onset": "along c", "lowest_plasmon_eV": 22.95, "interband_onset_eV": null, "reflectance_percent": {"450 nm": 61, "550 nm": 60, "633 nm": 58, "650 nm": 58}, "permittivity_at_633_nm": {"ε1": 19, "ε2": 35}, "interband_ε2": {"0.5 eV": 17, "0.75 eV": 14, "1 eV": 13, "1.25 eV": 18, "1.5 eV": 28, "2 eV": 36, "3 eV": 28, "5 eV": 17}, "colour_CIELAB": {"L*": 82, "a*": -1, "b*": -1, "C*": 1}, "sunlight_absorbed_by_an_opaque_piece_percent": 42, "daylight_through_a_10_nm_film_percent": 10, "width_of_hyperbolic_range_eV": 0.0, "absorption_of_a_small_sphere_in_water_um2_per_um3": {"400 to 700 nm": 7.1, "700 to 1350 nm": 2.8}, "mean_interband_ε2_from_800_to_2500_nm": 17}, "ground_state": {"method": "r²SCAN", "program": "dft", "energy_above_hull_meV_per_atom": 36, "magnetic_order": "none"}, "notes_on_the_results": {"notes": ["The free electrons' plasma energy is 4.57 eV (4.6 along a, 4.3 along b and 4.8 along c). The plasmon is given for light polarised along c, where the crystal conducts best. That polarisation's ε₁ first rises through zero at 0.83 eV, but with an ε₂ of 18 that is too damped to count as a plasmon. The lowest zero that is sharp, or has little loss, is the plasmon at 22.95 eV.", "Up to 8 eV, the mean ε₂ of the transitions between bands has a local peak of 39 at 2.3 eV. For light polarised along c, the ε₂ of the transitions between bands is already over 1 at 0.3 eV, the lowest energy that is looked at, so no onset is given. A clear window, in which it stays under 1 just above the plasmon, is looked for only where the plasmon lies under 5 eV.", "Between 0.5 and 5 eV, a small sphere of it in water absorbs with its most prominent peak at 0.85 eV, where its cross-section for each volume is 4.8 μm² per μm³ and ε is 2.3 + 17i for the polarisation that absorbs most. By 5 eV that cross-section has risen further, to 31. The sphere's plasmon needs ε₁ near −3.5 and a small ε₂.", "From 4.31 eV to 4.55 eV, ε₁ is negative for one polarisation and positive for another. But to count as hyperbolic it has to be larger in size than ε₂ in both, and no such range is 0.05 eV wide. Within that stretch it comes nearest at 4.48 eV, where ε is 0.22 + 17i along a, −0.41 + 18i along b and −0.04 + 18i along c."]}, "run_times": {"this_property": ["r²SCAN single point with independent-particle optics (12 atoms, 360 k-points, 180-point k-mesh for the optics, 199 bands, k·p interpolation between the k-points): 3.1 min on 4 vCPUs (AMD EPYC)."]}}